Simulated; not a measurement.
{"material": "amorphous Hf₇₂Sr₂₈ oxide", "nominal_atomic_percent": {"Hf": 26.47, "O": 63.24, "Sr": 10.29}, "how_its_cells_were_made": "The learned potential PET-MAD-S 1.6 cooled 6 melts of about 98 atoms (starting temperature 4300 to 4500 K) at 95 to 99 K/ps, with its pressure corrected to DFT's, to 45% of their starting temperature, and then to 300 K in a few ps. VASP, in r²SCAN+rVV10 without spin, then relaxed each glass's atoms and volume at 0 K. Springs kept the hot anions from pairing. So fast a quench leaves more disorder than a real glass has, and the composition may really crystallise or unmix.", "cell": "Number 5 of 6. One cell's values scatter about the glass's.", "atoms_in_the_cell": {"Hf": 26, "O": 62, "Sr": 10}, "structure": {"method": "A learned potential's quench, last relaxed in r²SCAN+rVV10 by our DFT code.", "cubic_cell_side_angstrom": 11.087, "positions_angstrom": {"Hf": [[3.35, 7.63, 6.83], [3.15, 4.46, 6.67], [4.14, 10.42, 9.34], [1.56, 10.6, 6.09], [1.25, 0.16, 0.55], [8.62, 6.98, 6.72], [0.32, 7.3, 0.84], [2.53, 1.7, 3.77], [7.47, 1.29, 10.14], [8.16, 3.49, 4.75], [2.31, 3.66, 1.37], [6.03, 8.11, 0.91], [5.47, 6.68, 9.09], [4.82, 2.83, 9.85], [0.33, 2.88, 5.83], [10.57, 8.81, 4.49], [3.01, 8.03, 10.78], [6.72, 4.11, 7.5], [10.42, 2.14, 2.91], [6.11, 9.09, 6.52], [7.19, 9.25, 3.6], [10.54, 3.83, 0.07], [9.38, 9.9, 1.3], [1.99, 1.71, 8.85], [10.13, 1.87, 8.63], [8.49, 6.94, 10.03]], "O": [[9.15, 9.91, 3.48], [2.53, 0.37, 2.11], [9.81, 7.1, 8.34], [10.21, 3.87, 4.49], [3.8, 2.82, 2.62], [10.06, 5.76, 10.84], [7.39, 7.71, 4.84], [10.23, 7.13, 5.51], [10.63, 10.06, 6.11], [3.1, 5.96, 8.06], [7.99, 8.82, 7.14], [3.16, 0.18, 4.95], [5.5, 7.06, 2.49], [6.75, 8.07, 9.92], [10.51, 0.61, 1.64], [0.32, 9.49, 1.02], [7.9, 8.49, 1.79], [1.21, 7.45, 10.09], [5.38, 10.42, 7.7], [4.4, 8.61, 5.4], [7.94, 5.11, 6.08], [5.12, 4.27, 6.35], [6.27, 2.62, 0.21], [4.61, 6.76, 10.96], [6.48, 2.42, 8.57], [6.62, 10.48, 5.11], [7.06, 4.44, 3.46], [9.63, 8.4, 10.9], [3.08, 6.11, 5.4], [2.23, 7.66, 1.49], [9.67, 2.72, 6.87], [10.64, 7.4, 2.77], [1.81, 8.86, 7.09], [7.35, 6.19, 0.44], [0.57, 1.23, 4.5], [5.57, 0.56, 10.02], [5.7, 9.77, 2.43], [8.04, 11.07, 0.45], [3.41, 2.98, 8.21], [8.79, 1.73, 3.92], [1.04, 5.19, 1.1], [9.08, 2.76, 10.15], [7.05, 2.53, 6.05], [3.73, 3.94, 0.05], [0.99, 2.43, 0.62], [1.24, 3.26, 3.15], [3.98, 8.33, 8.83], [0.69, 1.32, 7.21], [1.35, 9.27, 4.43], [5.43, 4.66, 9.11], [0.35, 0.64, 9.74], [5.5, 7.16, 7.11], [9.65, 3.62, 1.78], [7.48, 5.95, 8.45], [8.69, 0.53, 8.65], [3.21, 1.27, 10.37], [1.05, 4.59, 6.5], [4.55, 9.41, 0.16], [2.64, 2.8, 5.52], [2.26, 9.93, 10.34], [2.86, 0.17, 7.86], [0.49, 3.32, 9.25]], "Sr": [[3.4, 9.12, 3.21], [4.99, 0.7, 1.36], [8.58, 6.05, 2.47], [0.65, 5.71, 8.59], [5.57, 6.08, 4.69], [4.89, 1.35, 6.39], [0.87, 5.7, 4.15], [8.6, 0.38, 6.08], [5.67, 4.7, 1.39], [11.01, 9.28, 8.85]]}}, "density": {"method": "The volume that VASP's r²SCAN+rVV10 gave after the learned potential's quench.", "known_error": "It was 4% from the measured density (root mean square) in 45 oxide glasses and dense films.", "g_per_cm3": 7.93}, "thermal_conductivity": {"method": "Calculated by the harmonic theory of Allen and Feldman, in r²SCAN+rVV10 without spin, by our plane-wave PAW DFT code. That relaxed the cell's atoms again at its volume, to 0.003 eV/Å, and found its force constants by perturbation theory, at 500 eV and Γ. They were interpolated to 4×4×4 wavevectors, with the long-ranged forces of the Born charges. A mode's diffusivity sums its couplings to the others by the heat flux, and we gave that sum's delta function a Gaussian's standard deviation of 1 meV, which is four spacings of the lower half of the modes. The modes have Bose–Einstein statistics, and the structure is frozen at every temperature. Anharmonicity, the long free paths of sound waves, any electrons' heat and a film's interfaces are left out.", "known_error": "It usually reads low, and it failed its check on films. For about 55 bulk oxide glasses at room temperature, it gave a median 0.8 of the measured value, and 0.65 to 1.1 for eight in ten. About a quarter of those were measured as diffusivities, which we multiplied by our own heat capacities. For 19 oxide and nitride films the median was 0.8 too, but that range was 0.5 to 1.6, and it predicted the changes between one laboratory's films no better than assuming none. In–Zn and In–Ga–Zn oxides read 0.45 to 0.75, and no oxide of Hf or Zr could be checked. Other temperatures are nearly unchecked, and the cold values can be much lower still, as Si₃N₄'s was at 100 K.", "at_300_k_w_per_m_k": 0.73, "along_x_y_and_z_at_300_k_w_per_m_k": [0.792, 0.697, 0.701], "by_temperature_w_per_m_k": {"100 K": 0.388, "150 K": 0.518, "200 K": 0.614, "250 K": 0.682, "300 K": 0.73, "400 K": 0.79, "500 K": 0.822, "600 K": 0.842}}, "dielectric_response": {"method": "Perturbation theory in r²SCAN+rVV10 by our DFT code, on a shifted 2×2×2 mesh, with the ions' part from the harmonic modes at Γ. One soft mode can dominate that part in a cell.", "known_error": "These weren't themselves checked against measurements. In 356 oxide cells both constants were a median 2% above those of a method in VASP, whose static constant erred by about 25% against measured oxides. That one was 1.6 to 1.8 times too high for five of nine films with much La or Zr, and only 0.4 to 0.6 of the four highest measured constants, those of Nb₂O₅, SrTa₂O₆, LaLuO₃ and a bismuth borate.", "electronic_dielectric_constant": 3.89, "static_dielectric_constant": 19.3, "mean_born_charges_e": {"Hf": 4.69, "O": -2.39, "Sr": 2.6}}, "run_times": ["r²SCAN+rVV10 relaxation, perturbation theory with a field and Allen–Feldman sums in our DFT code (98 atoms): 821 s on 16 vCPUs (AMD EPYC)."]}